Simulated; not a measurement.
{"formula": "IrS2", "space_group": "Pnma", "property": "the band gap in LAK, TASK, mTASK or HLE17, semilocal stand-ins for a hybrid", "method": {"name": "a meta-GGA made for gaps, starting from the crystal as relaxed in r²SCAN", "program": "VASP 6.6.1", "settings": {"functional": "LAK"}, "run_in": "LAK", "in_general": "Each meta-GGA is self-consistent on the ground state's structure and magnetic order, without spin–orbit coupling. Against measured gaps, our mean signed errors for s–p semiconductors and for insulators over 4.5 eV were: TASK +0.1 and −0.5 eV, mTASK +0.4 and +0.5, LAK −0.2 and −2.4, HLE17 −0.3 and −1.7, and r²SCAN −0.6 and −2.5. All were low for oxides with empty d shells, and TASK averaged −0.7 in oxides and fluorides. VASP gives the levels, and our own scripts find the band edges. Any check in GPAW calls Libxc through a wrapper of our own for LAK and HLE17, and makes some of its PAW files afresh."}, "values": {"band_gap_in_LAK_in_eV": 0.73, "excess_of_the_least_direct_gap_over_the_band_gap_in_LAK_in_eV": 0.11}, "structure": {"cell": {"a": 19.947, "b": 3.58, "c": 5.655}, "sites": [["Ir", "4c", 0.0773, 0.25, 0.0733], ["Ir", "4c", 0.3039, 0.25, 0.0588], ["S", "4c", 0.1236, 0.25, 0.4531], ["S", "4c", 0.2633, 0.25, 0.6793], ["S", "4c", 0.3591, 0.25, 0.4366], ["S", "4c", 0.4914, 0.25, 0.7232]], "relaxed_in": "r²SCAN", "starting_structure": "a measured one from the Crystallography Open Database"}, "notes_on_the_results": {"notes": ["Band gap in LAK, by VASP, on the structure that r²SCAN gave: 0.73 eV, indirect, from a point near k = (0, 0.16, 0.2) to a point near k = (0, 0, 0.05). The least direct gap is 0.84 eV, at a point near k = (0, 0, 0.05). Here k is in the reciprocal axes of the conventional cell.", "Band gap in r²SCAN itself, by our DFT code in the ground state: 0.63 eV, indirect, from a point near k = (0.08, 0.15, 0.19) to a point near k = (0, 0, 0.1)."]}, "run_times": {"this_calculation": ["VASP, LAK ground state and band-edge search (24 atoms, 48 k-points): 23 min on 16 vCPUs (AMD EPYC)."]}}